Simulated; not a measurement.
{"formula": "Ba4Ir2O9", "space_group": "P-3m1", "property": "surface energy and work function", "of": {"face": "(1 0 -1 0)", "termination": "half a plane of O, with O at 0.72 Å beneath it as cut"}, "method": {"name": "r²SCAN on a slab", "program": "dft", "known_error": "In our r²SCAN tests on four faces of Fe and Ni, work functions were 0.25 to 1.0 eV too low, and Fe's mean surface energy matched measurement; other magnets' are untested."}, "notes": ["Those differ slightly, which adds to the error of any difference between the runs, and can by itself fail a check.", "The slab was started in the crystal's magnetic order, and no other was tried at the face.", "The surface stress is rough: in our test on one face of a metal, it went from 0.8 to 1.9 N/m with the mesh and the thickness.", "The moments are sizes, for each element's outermost atoms, however deep those lie. Each is within a sphere whose radius is about 0.4 of its atom's shortest bond, so a change in that bond at the face changes the value by that alone.", "The cut leaves half of one plane on each side, and a face that ends in a whole plane can have very different values.", "The cut breaks 17.0 Ba–O (2.78 to 2.93 Å) and 8.5 Ir–O (1.90 to 2.06 Å) bonds per nm², for the two new faces together.", "The slab is bare and stoichiometric. A learned potential (PET-OMat) chose its cut and starting positions, from which r²SCAN relaxed it. A reconstruction may have been missed, and no other thickness was tried.", "The values leave out spin–orbit coupling.", "The remaining notes are on the crystal's structure and ground state.", "Without a U, r²SCAN can turn an insulating oxide or halide with moments into a metal.", "The magnetic orders were compared without spin–orbit coupling, which is strong on Ir, and can change which is lowest.", "r²SCAN can give a metal moments that are too large, or that the real one lacks, and can choose the wrong order."], "caution": "Some of these results are doubtful; see the notes after them.", "structure": {"cell": {"a": 5.855, "c": 8.039}, "sites": [["Ba", "1a", 0, 0, 0], ["Ba", "1b", 0, 0, 0.5], ["Ba", "2d", "1/3", "2/3", 0.2745], ["Ir", "2d", "1/3", "2/3", 0.8539], ["O", "3e", 0.5, 0, 0], ["O", "6i", 0.1791, 0.8209, 0.7198]], "relaxed_in": "r²SCAN", "starting_structure": "a calculated one, made by putting other elements into a structure from the Materials Project or the Crystallography Open Database and relaxing it with the learned potential PET-OMat", "slab": {"atoms": 45, "thickness_A": 15.2, "surface_cell": {"a": 5.85, "b": 8.04, "gamma": 90.0}}}, "values": {"surface_energy_J_per_m2": 0.99, "work_function_eV": 4.65, "tensile_surface_stress_averaged_over_directions_N_per_m": 0.9, "outer_atoms_move_out_from_slab_middle_A": {"O": 0.28}, "moment_within_spheres_of_topmost_atoms_μB": {"Ir": 0.42}, "their_moment_within_spheres_in_the_crystal_μB": {"Ir": 0.8}}, "ground_state": {"method": "r²SCAN", "program": "dft", "energy_above_hull_meV_per_atom": 24, "magnetic_order": "ferromagnetic", "kind_of_order_is_decided_in_this_method": false}, "notes_on_the_results": {"notes": ["Relaxing moves O atoms by up to 1.6 Å, so the values are of a face that has rearranged, and may no longer end as it was cut.", "The remaining notes are on the crystal's structure and ground state.", "The magnetic order is undecided, since the lowest states are too close to rank with confidence.", "The Ir ions lie on a symmetry axis and, by a rough count from the net moment, may have their d level partly filled, and no run started from a Jahn–Teller distortion that alternates from ion to ion. So r²SCAN could have missed a gap that needs such a distortion, or an order of the orbitals or charges.", "Spin–orbit coupling takes the ground state's density of states at the Fermi level from 0.17 to 0.21 per eV per atom.", "By the formula's charges, its Ir has four 5d electrons, and in an octahedron spin–orbit coupling usually leaves such an ion with no moment (J = 0). So the real crystal may well have no moments on Ir, and no order of them. In our tests K₂OsBr₆ and Ba₂YIrO₆ kept their moments even with the coupling, though both are really non-magnetic (Warzanowski et al., doi:10.1103/PhysRevB.108.125120, 2023; and Hammerath et al., arXiv:1707.06027, 2017)."]}, "run_times": {"this_property": ["The learned potential PET-OMat, first guess at the structure, which DFT may not use (15 atoms): 10 s on 4 vCPUs (AMD EPYC).", "The learned potential PET-OMat, screening and relaxations of candidate slabs, 3 runs (at most 96 atoms): from 1.9 min (1 face) to 9.7 min (12 faces) on 16 vCPUs, summing to 15 min.", "r²SCAN relaxation in a fixed cell, 3 runs (spin-polarised, cell with vacuum): from 2.5 min (60 atoms, 28 k-points, 6 steps) to 4.3 min (45 atoms, 35 k-points, 7 steps) on 16 vCPUs, summing to 11 min.", "r²SCAN single point, 7 runs (spin-polarised): from 20 s (15 atoms, 900 k-points) to 6.4 min (60 atoms, 50 k-points, cell with vacuum) on 16 vCPUs, summing to 20 min.", "r²SCAN relaxation in a fixed cell (30 atoms, 49 k-points, spin-polarised, cell with vacuum, 6 steps): 4.5 min on 16 vCPUs (AMD EPYC).", "r²SCAN single point (30 atoms, 100 k-points, spin-polarised, cell with vacuum): 3.5 min on 16 vCPUs (AMD EPYC).", "Together these used 14 vCPU-hours.", "These runs were for 4 cuts of its faces together."]}}